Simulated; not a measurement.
{"formula": "SrGeO3", "space_group": "Pm-3m", "property": "relaxed structure and ground state", "method": {"name": "B3LYP", "program": "dft", "in_general": "The crystal is relaxed with density functional theory in a plane-wave PAW code, using B3LYP, a hybrid functional that was fitted to molecules, with a fifth of exact exchange, with spin. DFT starts from a learned potential's guess (PET-MAD or PET-OMat) where that lies near the starting structure, and from the starting structure too where the guess goes far. A few collinear magnetic orders are tried wherever a moment survives, and the relaxation keeps the starting symmetry unless such an order lowers it. All this is at 0 K, for perfectly ordered crystals, without zero-point energy, spin–orbit coupling, a Hubbard U or long-range dispersion forces. Here r²SCAN relaxes each crystal first and searches its magnetic orders. B3LYP then relaxes it again on a coarser k-mesh, and its energy is corrected to the usual mesh by the change that r²SCAN shows between the two. In HSE06, where we tested it, that leaves an error of about 2 meV per atom in an insulator, and up to 20 in a metal. Where both functionals give a crystal no moments and a gap of over 0.15 eV, and r²SCAN shows that the coarser mesh displaces its structure, that is corrected in the same way."}, "values": {"volume_Å3_per_atom": 11.28, "density_g_per_cm3": 6.13, "formation_energy_eV_per_atom": -2.288, "band_gap_eV": 1.84, "least_direct_gap_eV": 2.54, "magnetic_order": "none"}, "structure": {"cell": {"a": 3.835}, "sites": [["Sr", "1a", 0, 0, 0], ["Ge", "1b", 0.5, 0.5, 0.5], ["O", "3c", 0, 0.5, 0.5]], "relaxed_in": "B3LYP", "starting_structure": "a measured one from the Crystallography Open Database", "before_relaxation": {"space_group": "Pm-3m", "cell": {"a": 3.797}, "sites": [["Sr", "1a", 0, 0, 0], ["Ge", "1b", 0.5, 0.5, 0.5], ["O", "3c", 0, 0.5, 0.5]]}}, "measured": ["Measured at 298 K: a = 3.797 Å (Nakatsuka et al., Journal of Mineralogical and Petrological Sciences 113, 280, 2018; COD 1551299). That crystal was made under high pressure. The relaxed volume is 3.0% larger."], "notes_on_the_results": {"notes": ["Relaxed SrGeO₃: space group Pm-3m, 5 atoms in the primitive cell, 11.28 Å³ per atom, 6.13 g/cm³", "Neighbours: Sr has 12 O at 2.71 Å [SrO₁₂ cuboctahedron]. Ge has 6 O at 1.92 Å [GeO₆ octahedron]. O has 2 Ge at 1.92 Å (180° apart) and 4 Sr at 2.71 Å. The shortest Sr–Ge distance is 3.32 Å, Sr–Sr 3.84 Å and Ge–Ge 3.84 Å.", "Formation energy: −2.288 eV per atom, from fcc Sr (space group Fm-3m), Ge (space group Fd-3m) and O₂ molecules.", "Magnetism: no moments.", "r²SCAN had relaxed the crystal to 11.00 Å³ per atom.", "Band gap (B3LYP): 1.84 eV, indirect, from R to Γ. The least direct gap is 2.54 eV, at Γ. On this structure r²SCAN's gap is 0.62 eV, and its least direct gap is 1.38 eV."]}, "run_times": {"this_calculation": ["The learned potential PET-MAD, first guess at the structure, which DFT may not use (5 atoms): 11 s on 4 vCPUs (Intel Xeon).", "r²SCAN single point, 4 runs (5 atoms): from 4 s (256 k-points, spin-polarised) to 9 s (686 k-points) on 4 vCPUs, summing to 21 s.", "r²SCAN relaxation (5 atoms, 500 k-points, 6 steps): 5 s on 4 vCPUs (Intel Xeon 6975P-C).", "B3LYP relaxation (5 atoms, 128 k-points, 5 steps): 12 s on 16 vCPUs (AMD EPYC).", "r²SCAN single point with band energies, 2 runs (5 atoms, 500 k-points): 4 s (bands at 4 k-points) and 5 s (bands at 85 k-points) on 4 vCPUs (AMD EPYC).", "B3LYP single point (5 atoms, 256 k-points): 6 s on 16 vCPUs (AMD EPYC).", "Together these used 7.9 vCPU-minutes."]}}